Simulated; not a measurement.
{"formula": "Ba3In2As4", "space_group": "C2/m", "property": "lattice thermal conductivity", "of": {"temperature_K": 300}, "method": {"name": "the phonons' Boltzmann equation with three-phonon, four-phonon and isotope scattering, and wave-like tunnelling between branches, on forces from r²SCAN+rVV10", "program": "The DFT code, phono3py 4.13 and FourPhonon 1.3, with our own scripts for the force constants", "known_error": "In our test of r²SCAN near 300 K on 44 crystals that are bonded in three dimensions, it lay typically 13% above single crystals' measured values and 50% above polycrystals', and one in ten was off by a factor of 2."}, "notes": ["The crystal is taken as perfectly ordered, and any mixing of its elements on one kind of site, as in a solid solution, would usually lower the conductivity, and greatly if their masses differ widely.", "The conductivity is a mean over directions, for the perfect lattice as it is at 0 K, whether or not that survives to this temperature.", "The force constants were fitted to the forces in 158 randomly displaced supercells, without the long-range forces of Born charges, for which the crystal's gap in r²SCAN+rVV10 is too narrow.", "The strongest bonds set the cubic forces' share, which says little of a loosely held atom.", "The carriers' medians are weighted by the heat that each mode carries, and that of the free path needn't be the product of the other two. These medians follow whichever modes still carry the heat, so more scattering can raise them.", "The carriers' speed along a direction is only its part that way, and the figures that name no direction are of the mean.", "Branches are counted from the lowest at each wavevector.", "The phonons' mesh has 1,050 wavevectors, and a listed mode's share of the heat is that of all its equivalent wavevectors together. The modes nearest Γ also stand for the longer waves that the mesh misses, so their shares, and those of the lowest frequencies, depend on the mesh.", "Tunnelling between branches is in the conductivity, and is left out of the shares of the heat and of the medians.", "An element's sites are numbered in the order in which the structure lists them.", "Wavevectors q are in the reciprocal axes of the conventional cell."], "caution": "The crystal's structure or ground state is in some doubt; see the notes after the results.", "structure": {"cell": {"a": 14.966, "b": 4.447, "c": 10.141, "beta": 123.74}, "sites": [["Ba", "2a", 0, 0, 0], ["Ba", "4i", 0.3702, 0, 0.2627], ["In", "4i", 0.3161, 0, 0.6547], ["As", "4i", 0.1006, 0, 0.4075], ["As", "4i", 0.3162, 0, 0.9091]], "relaxed_in": "r²SCAN+rVV10", "starting_structure": "a calculated one from the Alexandria database"}, "values": {"conductivity_W_per_m_K": 1.5, "conductivity_by_axis_W_per_m_K": {"a": 0.92, "b": 2.5, "c": 0.97}, "principal_conductivities_W_per_m_K": [0.88, 1.2, 2.5], "isotopically_pure_conductivity_W_per_m_K": 1.5, "conductivity_in_100_nm_grains_W_per_m_K": 1.2, "conductivity_by_axis_within_one_100_nm_grain_W_per_m_K": {"a": 0.7, "b": 2.1, "c": 0.74}, "frequency_below_which_heat_is_carried_in_100_nm_grains_cm-1": {"50%": 44, "90%": 101}, "percent_of_heat_by_the_lowest_three_branches_in_100_nm_grains": 58, "lattice_thermal_diffusivity_mm2_per_s": 1.2, "isochoric_heat_capacity_MJ_per_m3_K": 1.29, "heat_carriers": {"median_free_path_nm": 14, "median_speed_km_per_s": 1.4, "median_lifetime_ps": 9.2, "percent_of_heat_capacity_that_carries_half_the_heat": 2.5}, "heat_carriers_along_the_best_direction": {"median_speed_km_per_s": 1.1, "median_lifetime_ps": 8.4, "percent_of_heat_capacity_that_carries_half_the_heat": 2.6}, "heat_carriers_along_the_worst_direction": {"median_speed_km_per_s": 0.98, "median_lifetime_ps": 12, "percent_of_heat_capacity_that_carries_half_the_heat": 0.6}, "frequency_below_which_heat_is_carried_cm-1": {"50%": 38, "90%": 93}, "percent_of_heat_by_frequency_cm-1": {"0 to 20": 21, "20 to 40": 31, "40 to 60": 23, "60 to 80": 10, "80 to 100": 6, "100 to 120": 2, "120 to 140": 2, "over 140": 4}, "percent_of_heat_by_branch": {"1": 19, "2": 24, "3": 23, "4": 6, "5": 4, "6": 3, "7 to 27": 21}, "modes_that_carry_the_most_heat": [{"branch": 3, "at": "q = (0, 1/15, 0)", "equivalent_wavevectors": 2, "frequency_cm-1": 19, "speed_km_per_s": 3.6, "lifetime_ps": 52, "percent_of_heat": 2.6}, {"branch": 3, "at": "q = (1/5, 0, 0)", "equivalent_wavevectors": 2, "frequency_cm-1": 17, "speed_km_per_s": 3.2, "lifetime_ps": 42, "percent_of_heat": 1.6}, {"branch": 3, "at": "q = (1/5, 0, −1/7)", "equivalent_wavevectors": 2, "frequency_cm-1": 16, "speed_km_per_s": 2.9, "lifetime_ps": 50, "percent_of_heat": 1.6}, {"branch": 2, "at": "q = (1/5, 1/15, 0)", "equivalent_wavevectors": 4, "frequency_cm-1": 13, "speed_km_per_s": 2.2, "lifetime_ps": 48, "percent_of_heat": 1.4}, {"branch": 3, "at": "q = (0, 1/15, 1/7)", "equivalent_wavevectors": 4, "frequency_cm-1": 23, "speed_km_per_s": 3.0, "lifetime_ps": 23, "percent_of_heat": 1.3}, {"branch": 3, "at": "q = (1/5, 1/15, −1/7)", "equivalent_wavevectors": 4, "frequency_cm-1": 23, "speed_km_per_s": 3.3, "lifetime_ps": 18, "percent_of_heat": 1.2}, {"branch": 3, "at": "q = (0, 0, 1/7)", "equivalent_wavevectors": 2, "frequency_cm-1": 20, "speed_km_per_s": 3.5, "lifetime_ps": 25, "percent_of_heat": 1.2}, {"branch": 1, "at": "q = (1/5, 1/15, −1/7)", "equivalent_wavevectors": 4, "frequency_cm-1": 12, "speed_km_per_s": 2.0, "lifetime_ps": 41, "percent_of_heat": 1.1}], "heat_capacity_weighted_anharmonic_linewidth_percent_of_frequency": 1.8, "cubic_forces_at_classical_thermal_displacements_percent_of_harmonic": 22, "four_phonon_percent_of_heat_carrying_phonons_scattering": 10, "tunnelling_percent_of_conductivity": 6}, "ground_state": {"method": "r²SCAN+rVV10", "program": "dft", "energy_above_hull_meV_per_atom": 33, "magnetic_order": "none"}, "notes_on_the_results": {"notes": ["The direction of the lowest principal value lies 23° from a.", "The conductivity would be 11% higher without four-phonon scattering, and 4% lower in the relaxation-time approximation.", "Our own correction for the longest sound waves, which phono3py's mesh samples poorly, gives 9% of the conductivity.", "The grains' walls are taken to scatter every phonon. The conductivity in grains includes 0.09 W/(m K) of tunnelling, which was calculated again with the walls' scattering added to the modes' widths. The values by axis within one grain include tunnelling.", "Tunnelling isn't calculated again for the mean values without four-phonon scattering and with one isotope of each element, but is held at 0.09 W/(m K).", "By the fitted force constants, the lowest optical mode at Γ is 45 cm⁻¹, moving the atoms mostly along b, with 82% of its kinetic energy on Ba (82% on Ba2) and 15% on As (12% on As2); and the lowest mode of the waves that double the cell, at q = (0, 0, 1/2), is 21 cm⁻¹, moving the atoms mostly along b, with 67% of its kinetic energy on Ba (52% on Ba2 and 15% on Ba1) and 27% on As (21% on As2). Under 40 cm⁻¹ the fit can be off by tens of cm⁻¹, and can hide a weak instability. A mode can be low because its atoms are heavy, so these shares needn't show which atom is held most loosely.", "A separate calculation of its harmonic spectrum, by frozen waves, found no imaginary mode at its own wavevectors.", "The remaining notes are on the crystal's structure and ground state.", "The crystal lies 33 meV per atom above another structure of this formula, one built by analogy with a form of Ba₃In₂P₄, in space group C2/c.", "In r²SCAN+rVV10, a gap as narrow as this crystal's is often half the real one, or less."]}, "run_times": {"this_property": ["Drawing of randomly displaced supercells: 2 s on 4 vCPUs (AMD EPYC).", "r²SCAN+rVV10 single point, 162 runs: from 9 s (27 atoms, 3×3×3 k-mesh) to 1.9 min (45 atoms, 24 k-points) on 16 vCPUs, summing to 80 min.", "phono3py and FourPhonon, phonon Boltzmann transport with three-phonon scattering and randomly sampled four-phonon processes, after a fit of force constants to given forces (9 atoms, 1,050 three-phonon q-points): 4.1 min on 16 vCPUs (Intel Xeon).", "Together these used 22 vCPU-hours."]}}